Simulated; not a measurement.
{"formula": "Ag2PbO2", "space_group": "C2/c", "property": "refractive index and optical absorption", "method": {"name": "r²SCAN by independent particles, moved to HSE06's gap, without excitons, local fields, phonons or spin–orbit coupling", "program": "dft", "known_error": "In our tests on 54 crystals with direct gaps over 1.2 eV, it missed the refractive index measured below the gap by 3% on average, while Abbe numbers were about a quarter too high, and absorption near the edge was often only half the measured."}, "notes": ["If p, d or f levels of Pb form a band edge, spin–orbit coupling mixes them, which can brighten a weak or forbidden transition, though not one that parity forbids, and can shrink the spread between polarisations.", "The onsets share the error of HSE06's gap. In our tests on 80 compounds of Cu or Ag, HSE06 missed the measured gap by 0.35 eV on average, and was usually too narrow.", "Coordinates of k are in the reciprocal axes of the conventional cell.", "The remaining notes are on the crystal's structure and ground state.", "r²SCAN puts Cu's and Ag's filled d levels too high, so such a compound's gap is typically 0.8 to 1.5 eV too narrow, and can close."], "caution": "Some of these results are doubtful; see the notes after them.", "values": {"refractive_index_at_long_wavelengths": 2.51, "electronic_permittivity": 6.3, "refractive_index_at_589_nm": 2.71, "refractive_index_at_589_nm_by_polarisation": {"nearly perpendicular to the bc plane": 2.65, "at 10° from c": 2.72, "along b": 2.74}, "birefringence_at_long_wavelengths": 0.064, "birefringence_at_589_nm": 0.087, "abbe_number": null, "onset_of_direct_absorption_at_1_per_μm_eV": 2.95, "onset_above_band_gap_eV": 0.7, "onset_of_direct_absorption_at_10_per_μm_eV": 3.34, "direct_absorption_at_589_nm_per_μm": 0, "efficiency_of_an_ideal_solar_cell_0.5_μm_thick_by_direct_absorption_percent": 4.4}, "structure": {"cell": {"a": 9.174, "b": 8.901, "c": 6.084, "beta": 134.66}, "sites": [["Ag", "4a", 0, 0, 0], ["Ag", "4c", 0.25, 0.25, 0], ["Pb", "4e", 0, 0.3811, 0.25], ["O", "8f", 0.1915, 0.4451, 0.1209]], "relaxed_in": "r²SCAN", "starting_structure": "a measured one from the Crystallography Open Database"}, "ground_state": {"method": "r²SCAN", "program": "dft", "energy_above_hull_meV_per_atom": 0, "magnetic_order": "none"}, "notes_on_the_results": {"notes": ["Every transition is moved up by 0.73 eV, which makes the least direct gap 2.65 eV, as in HSE06. The band gap in HSE06 is 2.25 eV, and without phonons nothing is absorbed between the two.", "The transition across r²SCAN's least direct gap, at the zone-boundary point k = (0, 1, 0), is forbidden or nearly so: its Kane energy 2|p|²/m is under 0.01 eV. The first transition at that point whose mean Kane energy is 1 eV or more lies 0.89 eV higher.", "Some polarisation reaches 1 per μm at 2.87 eV, and at 3.02 eV all of them do, a spread of 0.15 eV. The first polarisation lies at 21° from a and the last at 19° from c, 86° apart.", "Up to 10 eV, the mean ε₂, smoothed, has a peak of 11 at 4.5 eV.", "The mean index rises by 0.1857 from 656 to 486 nm, for an Abbe number of 9.2, which doesn't count, since the crystal absorbs at or near those wavelengths.", "Sunlight (AM1.5G) offers 9.7 mA/cm² above the band gap of 2.25 eV, of which a film 500 nm thick on a mirror, with no reflection at its front, absorbs 2.5 by direct transitions. With only the radiative loss of a perfect absorber with that gap, a film's efficiency would be 4.4%. With so indirect a gap a real film also absorbs with a phonon's help, as silicon does, and could be far more efficient.", "Spin–orbit coupling, which is left out, narrows the least direct gap by 0.08 eV, and may move the onsets by as much.", "The remaining notes are on the crystal's structure and ground state.", "Its cell's a ends 6% longer than in the measured structure from which it began, which is beyond the usual error."]}, "run_times": {"this_property": ["HSE06 single point with band energies (10 atoms, 60 k-points, bands at 7 k-points): 18 s on 16 vCPUs (AMD EPYC).", "r²SCAN single point with independent-particle optics, 2 runs (10 atoms, 5×5×5 k-mesh): 43 s (1 k-point for the optics, 16 empty bands) and 11 min (36 empty bands) on 4 vCPUs (Intel Xeon).", "Together these used 51 vCPU-minutes."]}}